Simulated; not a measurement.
{"step": "Rh(MeCp)* + O* → Rh(cyclo[C(CH2)CHCHCHCH])* + OH*", "abbreviations": {"MeCp": "methylcyclopentadienyl, C6H7"}, "face": "Rh(211)", "about": "Part of a network of reactions for the thermal atomic layer deposition of Rh on itself. The slab was cut from the crystal at rev-vdW-DF2's lattice (a = 3.811 Å), and is 8.4 Å thick, with its lowest 50% of atoms held. It has (111) terraces three atoms wide, between (100) steps. In rev-vdW-DF2's tests of this slab with Cl, CO and an adatom, a finer k-mesh than the energies' moved an energy of adsorption by up to 0.02 eV (1.3%), a wider cell (where the site was the same) by 0.006 eV (0.4%), and more held layers by 0.03 eV (1.7%), where the percentages are of those energies' mean size. The clean slab has no moment in rev-vdW-DF2, but r²SCAN+rVV10 has a magnetic state that is 2 meV an atom lower, which isn't used.", "method": "Plane-wave PAW DFT in our DFT code. rev-vdW-DF2 made the structures and vibrations, from starts that learned potentials proposed, and r²SCAN+rVV10, optB88-vdW and RPBE are single points on those structures. optB88-vdW is close kin to rev-vdW-DF2, so their agreement shows little, and RPBE has no dispersion, so it binds large fragments too weakly. A star marks what is adsorbed. Each fragment is alone in its cell on a clean face, where a film that grows is crowded and rough. Energies are electronic, with no zero-point energy unless they say so. The slab is Rh72, with its lowest 36 atoms held, in a cell of 1.07 nm² by 27.5 Å, with a dipole correction. Its k-mesh is 2×2 shifted for structures and 3×3 for energies, which are extrapolated from a Gaussian smearing of 0.2 eV. Each energy had a search for lower electronic states. rev-vdW-DF2's also tested for a magnet, and the other methods have spin only where it found one. Wavenumbers are with the slab held still, so by the reduced mass the stretch of a bond to one of its atoms is too low, by up to about half where that atom is much the lighter. Reactants and products are each at their lowest found, and apart, from runs that aren't among those timed here. Atoms count as bonded within 1.22 times the sum of their covalent radii plus 0.1 Å, and hollows of different stacking aren't told apart.", "search": "The learned potential PET-MAD began 18 scans and 40 guesses with the bonds half made, and refined the lowest, which it also tried at 24 other places. Another learned potential climbed from 32 copies of the lowest tops. DFT tried 4 of the lowest paths, and a lower one may exist. Moves between sites and conformers are taken to be faster than the step. One calculator jumped between all these structures, which is the likely cause of any warning on its trajectory's energy.", "known_errors": ["Against 15 barriers of small molecules on Ru, Rh, Ir and NiAl, derived from measurements (three are those of functionals that match molecular beams, one of them RPBE), the mean absolute error was 0.41 eV (46% of the mean size) in rev-vdW-DF2, 0.50 (55%) in r²SCAN+rVV10, 0.35 (39%) in optB88-vdW and 0.16 (18%) in RPBE. On average rev-vdW-DF2 put the 7 from the gas 0.56 eV (77%) too low, the 5 splittings on the surface 0.29 eV (31%) too low and the 3 recombinations 0.28 eV (22%) too high. In rev-vdW-DF2, 29 differences between them of over 0.2 eV (0.87 on average) were 58% off, and 86% had the right sign. So rev-vdW-DF2 missed our pass mark (0.2 eV and 25%, with differences under 50% off and 85% right in sign). RPBE met it. Trends between faces are barely tested. No measured case had a halogen, a precursor or a large ligand, or was on Mo or a silicide.", "In all 26 whole reactions that were checked against tabulated enthalpies (of metal halides, carbonyls and RuO₄), all four methods put the way from the gaseous precursor to the film too far uphill, by a mean 1.6 to 1.9 eV a molecule (47% to 57% of the mean size). Their spread doesn't show this error, and how it's shared among the steps is unknown.", "A random 162 steps were searched again on PET-MAD alone, about three times as hard and from another seed. In rev-vdW-DF2 its top was over 0.1 eV lower (about 14% of a typical barrier) in 24, and that much higher in 11. Only 10 of the lower ones were converged saddles that lead to the products, and those were at most 0.5 eV lower.", "As a test of the program alone, VASP made r²SCAN+rVV10 single points on the same structures for 1099 steps of smaller fragments without spin. Its barriers differed from our DFT code's by a mean 0.004 eV (0.6% of their mean size), and by at most 0.03."], "outcome": "The top is a saddle that was converged on DFT's forces, with a negative curvature along its mode. DFT relaxations from its two sides gave the structures before and after it. Those could stop at 0.05 eV/Å, so either may be a shelf and no true minimum.", "top_above_the_reactants_eV": {"rev-vdW-DF2": 1.36, "r²SCAN+rVV10": 1.38, "optB88-vdW": 1.43, "RPBE": 1.49, "range": "0.13 eV, 9% of their mean size (0.07 eV without RPBE)"}, "reaction_energy_eV": {"rev-vdW-DF2": -0.48, "r²SCAN+rVV10": -0.59, "optB88-vdW": -0.43, "RPBE": -0.25, "range": "0.34 eV, 78% of their mean size (0.16 eV without RPBE)", "signs": "agree"}, "rates": {"about": "By transition-state theory, at kT/h over the highest in free energy of the top and the two sides, with no tunnelling, diffusion or count of equivalent paths. Where two fragments meet, a constant is per site, and is to be multiplied by both coverages. The adsorbate's atoms vibrate harmonically on a rigid slab, with imaginary modes and those under 50 cm⁻¹ raised to that, which understates the entropy of what is loosely bound.", "°C": [200, 300, 400], "forward": {"rev-vdW-DF2_zero_point_change_to_the_top_eV": -0.16, "rev-vdW-DF2_prefactor_over_the_top_at_300_°C_per_s": "3.2e+12", "log10_rate_constant_per_s": {"rev-vdW-DF2": [-0.3, 2.0, 3.6], "r²SCAN+rVV10": [-0.5, 1.8, 3.5], "optB88-vdW": [-1.0, 1.4, 3.1], "RPBE": [-1.7, 0.8, 2.6], "range": [1.4, 1.2, 1.0], "range_without_RPBE": [0.7, 0.6, 0.5]}}, "backward": {"rev-vdW-DF2_zero_point_change_to_the_top_eV": -0.15, "rev-vdW-DF2_prefactor_over_the_top_at_300_°C_per_s": "1.0e+13", "log10_rate_constant_per_s": {"rev-vdW-DF2": [-5.0, -1.8, 0.4], "r²SCAN+rVV10": [-6.4, -3.0, -0.6], "optB88-vdW": [-5.2, -2.0, 0.3], "RPBE": [-4.0, -1.0, 1.1], "range": [2.4, 2.0, 1.7], "range_without_RPBE": [1.4, 1.2, 1.0]}}}, "in_rev-vdW-DF2": {"apart": {"Rh(MeCp)*": "Rh to 5 Rh; C to 1 Rh (×4)", "O*": "O to 2 Rh", "Rh(cyclo[C(CH2)CHCHCHCH])*": "Rh to 5 Rh; C to 1 Rh (×5)", "OH*": "O to 2 Rh"}, "along_the_path": {"before": {"eV_against_the_top_on_the_structures_mesh": -1.35, "parting_C2–H5_Å": 1.1, "forming_H5–O15_Å": 3.35, "bonded": "Rh to 5 Rh; C to 1 Rh (×4); O to 2 Rh"}, "top": {"eV_against_the_top_on_the_structures_mesh": 0.0, "parting_C2–H5_Å": 1.4, "forming_H5–O15_Å": 1.31, "bonded": "Rh to 5 Rh; C to 1 Rh (×4); H to 1 Rh; O to 2 Rh"}, "after": {"eV_against_the_top_on_the_structures_mesh": -1.37, "parting_C2–H5_Å": 2.68, "forming_H5–O15_Å": 0.98, "bonded": "Rh to 5 Rh; C to 1 Rh (×4); O to 2 Rh"}}, "at_the_top": {"bonds_to_the_slab_Å": {"Rh1–Rh(s)": [2.58, 2.62, 2.62, 2.68, 2.69], "C2–Rh(s)": [2.4], "H5–Rh(s)": [1.81], "C6–Rh(s)": [2.16], "C7–Rh(s)": [2.18], "C9–Rh(s)": [2.18], "O15–Rh(s)": [1.92, 2.09]}, "own_bonds_Å": {"C2–H5": 1.4, "C2–C6": 1.48, "C6–C7": 1.45, "C7–C9": 1.47, "Rh1–C11": 2.16, "C9–C11": 1.47, "Rh1–C13": 2.21, "C6–C13": 1.48, "C11–C13": 1.43}, "bader_charge_e": -0.68, "bader_charges_e": {"Rh1": 0.1, "C2": -0.2, "C6": -0.05, "C7": -0.09, "C9": -0.09, "C11": -0.09, "C13": -0.09, "O15": -0.85}, "work_function_eV": {"clean": 5.15, "with_it": 4.34}, "d_band_centre_of_the_bonded_atoms_when_clean_eV": -1.71, "largest_move_of_a_slab_atom_Å": 0.17, "wavenumbers_cm-1": "1492i 87 101 106 108 146 163 169 264 312 328 338 372 414 490 557 574 633 643 719 741 769 816 851 865 877 945 967 996 1022 1097 1166 1206 1270 1277 1336 1374 1402 1596 2896 3025 3041 3079 3082 3095", "structure_Å": "Rh1 0.00 0.00 0.78; C2 -3.95 0.09 2.41; H3 -4.75 -0.64 2.55; H4 -3.90 0.77 3.28; H5 -4.60 1.22 1.89; C6 -2.63 -0.56 2.19; C7 -2.45 -1.98 1.98; H8 -3.25 -2.72 2.04; C9 -1.03 -2.33 2.18; H10 -0.74 -3.30 2.58; C11 -0.37 -1.09 2.60; H12 0.57 -1.07 3.15; C13 -1.31 -0.01 2.55; H14 -1.19 0.97 3.03; O15 -5.26 2.22 1.38; Rh(s) 1.11 -0.90 -1.42; Rh(s) -1.01 0.85 -1.44; Rh(s) 1.45 1.65 -0.66; Rh(s) -2.42 -0.93 0.07; Rh(s) -0.31 -2.58 0.13; Rh(s) -4.42 0.76 0.15; Rh(s) -6.64 2.53 0.09"}}, "doubts": ["Some of these results are doubtful; see the notes after them."], "notes_on_the_results": {"doubts": ["Rh(MeCp)* has a ring that lies on the slab, and holds its Rh by only one carbon, so it's well on the way to splitting.", "Rh(cyclo[C(CH2)CHCHCHCH])* has a ring that lies on the slab, and holds its Rh by only one carbon, so it's well on the way to splitting."]}, "run_times": ["a search for a fragment's poses with the learned potential PET-MAD (86 atoms): 648 s on 16 vCPUs (AMD EPYC).", "a search for a step's saddles with the learned potential PET-MAD (87 atoms): 930 s on 16 vCPUs (Intel Xeon).", "rev-vdW-DF2 search for a saddle and its ends in our DFT code, with the learned potential PET-MAD choosing the steps, 2 runs (87 atoms): 722 to 1,092 s each on 16 vCPUs (AMD EPYC).", "rev-vdW-DF2 relaxation of a slab in our DFT code (72 atoms): 34 s on 16 vCPUs (AMD EPYC).", "rev-vdW-DF2 single point on a slab in our DFT code, with a search for lower electronic states, 3 runs (72 to 87 atoms): 21 to 435 s each on 16 vCPUs (AMD EPYC).", "r²SCAN+rVV10 single point on a slab in our DFT code, with a search for lower electronic states, 2 runs (72 to 87 atoms): 139 to 240 s each on 16 vCPUs (AMD EPYC).", "optB88-vdW single point on a slab in our DFT code, with a search for lower electronic states, 2 runs (72 to 87 atoms): 38 to 69 s each on 16 vCPUs (AMD EPYC).", "RPBE single point on a slab in our DFT code, with a search for lower electronic states, 2 runs (72 to 87 atoms): 29 to 83 s each on 16 vCPUs (AMD EPYC, Intel Xeon).", "searches for saddles and their ends with a learned potential, and not DFT (87 atoms): 26 s on one shared H100.", "rev-vdW-DF2 force constants of an adsorbate by finite differences in our DFT code, 3 runs (87 atoms): 493 to 622 s each on 16 vCPUs (AMD EPYC)."]}